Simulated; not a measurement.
{"step": "Ni(CH3CH(CH2)CH3)(tmeda)Cl* + H* → Ni(tmeda)Cl* + CH3CH(CH3)CH3*", "abbreviations": {"CH3CH(CH2)CH3": "isobutyl, C4H9", "tmeda": "tetramethylethylenediamine, C6H16N2"}, "face": "Ni₂Al₃(10-11)", "about": "Part of a network of reactions for the thermal atomic layer deposition of Ni2Al3 on itself. The slab was cut from the crystal at rev-vdW-DF2's lattice (a = 4.023, c = 4.895 Å), and is 8.5 Å thick, with its lowest 56% of atoms held and Al outermost. In rev-vdW-DF2 it had the lowest surface energy of 27 endings of 9 low-index faces that aren't polar, each in its smallest cell, at chemical potentials midway between those of the film's equilibria with its two neighbouring solids. In rev-vdW-DF2's tests of this slab with Cl, CO and an adatom, a finer k-mesh than the energies' moved an energy of adsorption by up to 0.01 eV (0.9%), a wider cell (where the site was the same) by 0.01 eV (0.9%), and more held layers by 0.04 eV (2.9%), where the percentages are of those energies' mean size.", "method": "Plane-wave PAW DFT in our DFT code. rev-vdW-DF2 made the structures and vibrations, from starts that learned potentials proposed, and r²SCAN+rVV10, optB88-vdW and RPBE are single points on those structures. optB88-vdW is close kin to rev-vdW-DF2, so their agreement shows little, and RPBE has no dispersion, so it binds large fragments too weakly. A star marks what is adsorbed. Each fragment is alone in its cell on a clean face, where a film that grows is crowded and rough. Energies are electronic, with no zero-point energy unless they say so. The slab is Al96Ni48, with its lowest 80 atoms held, in a cell of 1.93 nm² by 30 Å, with a dipole correction. Its k-mesh is 2×2 shifted for structures and 3×3 for energies, which are extrapolated from a Gaussian smearing of 0.2 eV. Each energy had a search for lower electronic states. rev-vdW-DF2's also tested for a magnet, and the other methods have spin only where it found one. Wavenumbers are with the slab held still, so by the reduced mass the stretch of a bond to one of its atoms is too low, by up to about half where that atom is much the lighter. Reactants and products are each at their lowest found, and apart, from runs that aren't among those timed here. Atoms count as bonded within 1.22 times the sum of their covalent radii plus 0.1 Å, and hollows of different stacking aren't told apart.", "search": "The learned potential PET-MAD began 36 scans and 80 guesses with the bonds half made, and refined the lowest, which it also tried at 24 other places. Another learned potential climbed from 32 copies of the lowest tops. DFT tried 4 of the lowest paths, and a lower one may exist. Moves between sites and conformers are taken to be faster than the step. One calculator jumped between all these structures, which is the likely cause of any warning on its trajectory's energy.", "known_errors": ["Against 15 barriers of small molecules on Ru, Rh, Ir and NiAl, derived from measurements (three are those of functionals that match molecular beams, one of them RPBE), the mean absolute error was 0.41 eV (46% of the mean size) in rev-vdW-DF2, 0.50 (55%) in r²SCAN+rVV10, 0.35 (39%) in optB88-vdW and 0.16 (18%) in RPBE. On average rev-vdW-DF2 put the 7 from the gas 0.56 eV (77%) too low, the 5 splittings on the surface 0.29 eV (31%) too low and the 3 recombinations 0.28 eV (22%) too high. In rev-vdW-DF2, 29 differences between them of over 0.2 eV (0.87 on average) were 58% off, and 86% had the right sign. So rev-vdW-DF2 missed our pass mark (0.2 eV and 25%, with differences under 50% off and 85% right in sign). RPBE met it. Trends between faces are barely tested. No measured case had a halogen, a precursor or a large ligand, or was on Mo or a silicide.", "In all 26 whole reactions that were checked against tabulated enthalpies (of metal halides, carbonyls and RuO₄), all four methods put the way from the gaseous precursor to the film too far uphill, by a mean 1.6 to 1.9 eV a molecule (47% to 57% of the mean size). Their spread doesn't show this error, and how it's shared among the steps is unknown.", "A random 162 steps were searched again on PET-MAD alone, about three times as hard and from another seed. In rev-vdW-DF2 its top was over 0.1 eV lower (about 14% of a typical barrier) in 24, and that much higher in 11. Only 10 of the lower ones were converged saddles that lead to the products, and those were at most 0.5 eV lower.", "As a test of the program alone, VASP made r²SCAN+rVV10 single points on the same structures for 1099 steps of smaller fragments without spin. Its barriers differed from our DFT code's by a mean 0.004 eV (0.6% of their mean size), and by at most 0.03."], "outcome": "On the lowest proposed path DFT couldn't converge this step's saddle, so the barrier is only an estimate, which may be too high or too low. The top is no stationary point: DFT relaxed it with its reacting coordinates held where PET-MAD's path was highest, and with springs on any other bond within the adsorbate that was about to part. Its distances from the slab were held too, as a first relaxation slid away from that point or was otherwise unsound. ", "reaction_energy_eV": {"rev-vdW-DF2": -3.25, "r²SCAN+rVV10": -2.99, "optB88-vdW": -3.14, "RPBE": -3.07, "range": "0.26 eV, 8% of their mean size (0.26 eV without RPBE)", "signs": "agree"}, "in_rev-vdW-DF2": {"apart": {"Ni(CH3CH(CH2)CH3)(tmeda)Cl*": "C to 1 Al; Cl to 1 Al", "H*": "H to 1 Al", "Ni(tmeda)Cl*": "Ni to 4 Al; N to 1 Al; Cl to 1 Al", "CH3CH(CH3)CH3*": "no bond to the slab"}, "at_the_top": {"bonds_to_the_slab_Å": {"Cl39–Al(s)": [2.31]}, "own_bonds_Å": {"Ni1–C2": 2.09, "C2–C5": 1.54, "C5–C7": 1.54, "C5–C11": 1.53, "Ni1–N19": 2.16, "C15–N19": 1.47, "N19–C20": 1.48, "N19–C24": 1.48, "C24–C27": 1.51, "Ni1–N30": 2.13, "C27–N30": 1.49, "N30–C31": 1.48, "N30–C35": 1.48, "Ni1–Cl39": 2.42, "Ni1–H40": 1.53, "C2–H40": 1.32}, "bader_charge_e": -0.34, "bader_charges_e": {"Ni1": 0.57, "C2": -0.17, "C5": 0.09, "C7": 0.01, "C11": 0.02, "C15": 0.3, "N19": -0.93, "C20": 0.3, "C24": 0.3, "C27": 0.3, "N30": -0.94, "C31": 0.3, "C35": 0.28, "Cl39": -0.8}, "work_function_eV": {"clean": 3.88, "with_it": 2.65}, "moment_of_the_cell_μB": 0.91, "largest_move_of_a_slab_atom_Å": 0.31}}, "notes": ["Whatever has over nine atoms other than H is in a wider cell than the rest. Each energy is taken against its own cell's clean slab."], "doubts": ["Some of these results are doubtful; see the notes after them."], "notes_on_the_results": {"doubts": ["Ni(CH3CH(CH2)CH3)(tmeda)Cl* has a moment in r²SCAN+rVV10 that differs from rev-vdW-DF2's by over 2 μB, so that energy may include the slab's own magnetism."]}, "run_times": ["a search for a fragment's poses with the learned potential PET-MAD (183 atoms): 1,720 s on 16 vCPUs (AMD EPYC).", "a search for a step's saddles with the learned potential PET-MAD (184 atoms): 13,043 s on 16 vCPUs (Intel Xeon).", "rev-vdW-DF2 search for a saddle and its ends in our DFT code, with the learned potential PET-MAD choosing the steps, 2 runs (184 atoms): 22,814 to 37,702 s each on 16 vCPUs (AMD EPYC, Intel Xeon).", "rev-vdW-DF2 relaxation of a slab in our DFT code (144 atoms): 128 s on 16 vCPUs (Intel Xeon).", "a run of our DFT code that needed more memory, 2 runs (144 to 184 atoms): 572 to 3,225 s each on 16 vCPUs (Intel Xeon).", "rev-vdW-DF2 single point on a slab in our DFT code, with a search for lower electronic states, 2 runs (144 to 184 atoms): 515 to 866 s each on 32 vCPUs (AMD EPYC, Intel Xeon).", "r²SCAN+rVV10 single point on a slab in our DFT code, with a search for lower electronic states (144 atoms): 364 s on 16 vCPUs (Intel Xeon).", "optB88-vdW single point on a slab in our DFT code, with a search for lower electronic states (144 atoms): 301 s on 16 vCPUs (Intel Xeon).", "RPBE single point on a slab in our DFT code, with a search for lower electronic states (144 atoms): 268 s on 16 vCPUs (Intel Xeon).", "rev-vdW-DF2 single point on a slab in our DFT code, with a search for lower electronic states (144 atoms): 91 s on 16 vCPUs (Intel Xeon).", "searches for saddles and their ends with a learned potential, and not DFT (184 atoms): 32 s on one shared H100.", "rev-vdW-DF2 search for a saddle and its ends in our DFT code, with the learned potential PET-MAD choosing the steps (184 atoms): 2,871 s on 32 vCPUs (Intel Xeon).", "rev-vdW-DF2 relaxation of a held top in our DFT code, with the learned potential PET-MAD choosing the steps (184 atoms): 425 s on 16 vCPUs (Intel Xeon).", "r²SCAN+rVV10 single point on a slab in our DFT code, with a search for lower electronic states (184 atoms): 1,125 s on 32 vCPUs (AMD EPYC).", "optB88-vdW single point on a slab in our DFT code, with a search for lower electronic states (184 atoms): 697 s on 32 vCPUs (Intel Xeon).", "RPBE single point on a slab in our DFT code, with a search for lower electronic states (184 atoms): 386 s on 32 vCPUs (Intel Xeon).", "rev-vdW-DF2 force constants of an adsorbate by finite differences in our DFT code, 7 runs (184 atoms): 1,910 to 3,502 s each on 16 vCPUs (AMD EPYC, Intel Xeon)."]}